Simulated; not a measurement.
{"formula": "Mn2Rh3Sn", "space_group": "Cmmm", "property": "Mössbauer parameters", "of": {"nucleus": "119Sn"}, "method": {"name": "r²SCAN", "program": "dft", "known_error": "In our tests its isomer shifts missed 27 measured ones by 0.12 mm/s on average, and its splittings were typically a quarter off, and too large for tin(II)."}, "notes": ["The parameters are for atoms at rest. Velocities are for the γ ray of 23.87 keV. The splitting has the sign of eQVzz, for the excited level's tabulated quadrupole moment Q of −132 mb (Stone, IAEA, INDC(NDS)-0833, 2021).", "The hyperfine field rests on the calculated magnetic order, leaves out its orbital and dipolar parts, and isn't given as a value. At Sb in Pd₂MnSb it was 15% too large (Phys. Rev. C 13, OSTI 7362589).", "The isomer shift is against CaSnO₃ or SnO₂, from the density at the nucleus by a straight line that is fitted to the measured shifts of 27 sites. How well it ranks similar crystals hasn't been tested.", "Spin–orbit coupling is left out, which can move the gradients at and beside Sn. In our tests it moved some heavy elements' by next to nothing, and Bi's in Bi₂Se₃ by over half.", "The gradients are those of the magnetic state, whose order, uneven filling of the orbitals or slight distortion can give a site a gradient or an asymmetry that the structure's symmetry forbids.", "Where the asymmetry is near 1, the signs and Vzz's axis say little.", "The remaining notes are on the crystal's structure and ground state.", "r²SCAN can give a metal moments that are too large, or that the real one lacks, and can choose the wrong order.", "r²SCAN's large moments on Mn made several metals' volumes over 5% too large in our tests."], "structure": {"cell": {"a": 4.388, "b": 13.196, "c": 6.174}, "sites": [["Mn", "2a", 0, 0, 0], ["Mn", "2d", 0, 0, 0.5], ["Mn", "4i", 0, 0.3331, 0], ["Rh", "4l", 0, 0.5, 0.2418], ["Rh", "8n", 0, 0.1672, 0.2474], ["Sn", "4j", 0, 0.3394, 0.5]], "relaxed_in": "r²SCAN", "starting_structure": "a calculated one from the Alexandria database"}, "values": {"sites": {"Sn": {"isomer_shift_mm_per_s": 1.29, "quadrupole_splitting_mm_per_s": 0.24, "Vzz_1e21_V_per_m2": 2.55, "asymmetry": 0.98, "contact_hyperfine_field_T": null}}}, "ground_state": {"method": "r²SCAN", "program": "dft", "energy_above_hull_meV_per_atom": 20, "magnetic_order": "ferromagnetic"}, "notes_on_the_results": {"notes": ["At Sn the asymmetry is so near 1 that the quadrupole splitting and Vzz have no sign.", "At Sn the calculation gives a contact hyperfine field of +7.8 T, counted as positive along the crystal's net spin moment.", "By Löwdin's projections, Sn's valence shell holds 1.31 s and 2.85 p electrons, of which the p orbital along the axis of Vzz holds 0.92 electrons, and the two across it 0.97 each on average. These counts move charge from anions to cations, so they compare only between sites with like neighbours, and to about 0.03 electron. In our tests an imbalance of under 0.2 electron followed the gradient poorly. In a few test crystals an s electron was worth about +3.6 mm/s of shift, and a p electron −0.4."]}, "run_times": {"this_property": ["r²SCAN single point with electric field gradients, 2 runs (12 atoms, spin-polarised): 40 s (480 k-points) and 72 s (1,050 k-points) on 16 vCPUs (AMD EPYC).", "r²SCAN single point (12 atoms, 480 k-points, spin-polarised): 57 s on 16 vCPUs (AMD EPYC).", "Together these used 45 vCPU-minutes."]}}